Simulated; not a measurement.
{"material": "amorphous Ti₄₉Ge₃₉Si₁₂ oxide", "family": "optical oxide films and glasses", "design": {"base": "Ti", "second": "Ge", "second_percent": 39, "third": "Si", "third_percent": 12, "fourth": null, "fourth_percent": 0}, "nominal_atomic_percent": {"Ge": 13.0, "O": 66.67, "Si": 4.0, "Ti": 16.33}, "method": "The learned potential PET-MAD-S 1.6 cooled 6 melts of about 100 atoms (starting temperature 3200 to 3700 K) at 71 to 81 K/ps, with its pressure corrected to DFT's, to 45% of their starting temperature, and then to 300 K in a few ps. r²SCAN+rVV10 then relaxed each glass's atoms and volume at 0 K. Springs kept the hot anions from pairing. So fast a quench leaves more disorder than a real glass has, and the composition may really crystallise or unmix. VASP then calculated the cells in r²SCAN+rVV10 at one k-point, without spin. A cell counts as relaxed if no force is over 0.15 eV/Å. A learned potential proposes how the ions follow a strain or a field, and directions in which it slides are pinned. That can leave one cell's modulus a fifth too high. The moduli are Voigt's averages, an upper bound. Neighbours are counted within 1.32 times the cation's usual distance to its three nearest anions, and their means are over the cations. The mean bond length averages each kind of bond's median. The formation energy is from the elements' crystals and molecules, whose runs had their own cutoff and k-meshes, with no correction. The electrons' responses are plain r²SCAN's. The spectrum is of independent electrons on a finer mesh, with the empty bands raised by HSE06's shift. Tauc's line is fitted where α is 30,000 to 200,000 per cm, and no gap is given where it ends well below the cells' lowest transitions. The index is at 633 nm, from ε∞ in a finite field, with that spectrum's dispersion.", "check_against_measurements": {"summary": "Against measurements on dense films and bulk glasses of oxides and oxynitrides, this method's mean error, and its root-mean-square error in a change, were: density 1% low and 5% (45 cases); Young's modulus 18% low and 21% (29 cases); index 1% high and 3% (34 cases); dielectric constant κ 3% low and 37% (76 cases); Tauc gap 13% low and 23% (31 cases, and 1 with no value). Over amorphous materials of all sorts, they were 1% high and 2% for 50 bond lengths, and 1% high and 13% for 53 coordination numbers. No formation energy or thermal conductivity was compared.", "properties": {"density": {"bar": "met", "least_change_taken_as_resolved": "12%"}, "Young's modulus": {"bar": "missed, with an error in a change of 21% (23% among films), against a bar of 11% and 64% for predicting no change", "least_change_taken_as_resolved": "26%"}, "refractive index": {"bar": "missed, with an error in a change of 4.1% among films, against a bar of 3.5% and 19% for predicting no change", "least_change_taken_as_resolved": "7%"}, "dielectric constant κ": {"bar": "missed, with an error in a change of 37% (45% among films), against a bar of 15% and 90% for predicting no change", "least_change_taken_as_resolved": "57%"}, "Tauc gap": {"bar": "missed, with an error in a change of 23%, against a bar of 9% and 39% for predicting no change", "least_change_taken_as_resolved": "26%"}, "mean bond length": {"bar": "missed, with an error in a change of 2.7% among films, against a bar of 2% and 22% for predicting no change", "least_change_taken_as_resolved": "4%"}, "mean coordination number": {"bar": "missed, with an error in a change of 13% (15% among films), against a bar of 10% and 69% for predicting no change", "least_change_taken_as_resolved": "17%"}}}, "density_g_per_cm3": {"mean": 3.526, "standard_error": 0.048, "cells": 6}, "youngs_modulus_gpa": {"mean": 66.013, "standard_error": 4.597, "cells": 5}, "refractive_index": {"mean": 1.899, "standard_error": 0.014, "cells": 4}, "static_dielectric_constant": {"mean": 10.071, "standard_error": 0.338, "cells": 4}, "tauc_gap_ev": {"mean": 4.606, "standard_error": 0.056, "cells": 4}, "mean_coordination": {"mean": 4.52, "standard_error": 0.04, "cells": 6}, "mean_bond_length_angstrom": {"mean": 1.801, "standard_error": 0.004, "cells": 6}, "formation_energy_ev_per_atom": {"mean": -2.607, "standard_error": 0.009, "cells": 6}, "reuss_lower_bound_on_youngs_modulus_gpa": 59.167, "neighbours": {"Ge": {"O": {"number": 4.192, "median_distance_angstrom": 1.757}}, "O": {"Ge": {"number": 0.818, "median_distance_angstrom": 1.757}, "Si": {"number": 0.24, "median_distance_angstrom": 1.626}, "Ti": {"number": 1.202, "median_distance_angstrom": 1.865}}, "Si": {"O": {"number": 4.0, "median_distance_angstrom": 1.626}}, "Ti": {"O": {"number": 4.908, "median_distance_angstrom": 1.865}}}, "spectrum": {"note": "Near and below the gap it includes the defect states that so fast a quench leaves.", "photon_energy_ev": [3.6, 4.1, 4.6, 5.1, 5.6, 6.1, 6.6, 7.1, 7.6], "epsilon_2": [0.0, 0.0, 0.056, 0.592, 2.069, 3.401, 3.506, 3.454, 3.45]}, "notes_on_the_results": {"remarks": ["Cell 4 gave no elastic constants. They came out unstable, which this method's noise can cause.", "HSE06's highest filled and lowest empty levels at Γ, which may be a defect's, lie 4.41, 4.62, 4.42, 4.37 eV apart in the cells. It puts the six levels on each side of the gap 1.27 eV further apart, on average, than r²SCAN does.", "Tauc's line is fitted to the cells' mean r²SCAN spectrum of independent electrons, raised by that much, where α is 30,000 to 200,000 cm⁻¹. α first reaches 10,000 cm⁻¹ at 4.70 eV and 100,000 cm⁻¹ at 5.25 eV.", "The cells' own indices are 1.929, 1.914, 1.881, 1.871, and those cells' mean density is 3.482 g/cm³."]}, "run_times": ["melt and quench on the learned potential PET-MAD-S 1.6 (with VASP's single points, to correct its pressure), 6 runs (99 to 102 atoms): 8,322 to 13,770 s each on 4 vCPUs (AMD EPYC).", "r²SCAN+rVV10 relaxation in VASP, 6 runs (99 to 102 atoms): 667 to 2,366 s each on 16 vCPUs (AMD EPYC, Intel Xeon).", "r²SCAN response to a field in VASP, 4 runs (99 to 102 atoms): 1,846 to 2,530 s each on 16 vCPUs (AMD EPYC, Intel Xeon).", "r²SCAN response to a field in VASP (again, by damped steps, as the Born charges had missed their sum rule), 3 runs (99 to 102 atoms): 2,871 to 5,921 s each on 16 vCPUs (AMD EPYC).", "r²SCAN+rVV10 force constants in VASP, 4 runs (99 to 102 atoms): 1,340 to 2,134 s each on 16 vCPUs (AMD EPYC, Intel Xeon).", "r²SCAN+rVV10 elastic constants in VASP, 5 runs (99 to 102 atoms): 2,053 to 5,278 s each on 16 vCPUs (AMD EPYC, Intel Xeon).", "HSE06 levels in VASP, 4 runs (99 to 102 atoms): 253 to 576 s each on 16 vCPUs (AMD EPYC, Intel Xeon).", "r²SCAN optical spectrum in VASP, 4 runs (99 to 102 atoms): 626 to 2,285 s each on 16 vCPUs (AMD EPYC, Intel Xeon).", "r²SCAN+rVV10 elastic constants in VASP, with no result: 3,981 s on 16 vCPUs (AMD EPYC)."]}